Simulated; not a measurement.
{"formula": "Tl3La2DySe6", "space_group": "C2/m", "property": "relaxed structure and formation energy", "method": {"name": "r²SCAN+rVV10", "program": "our DFT code"}, "notes": ["A learned potential took the relaxation's first steps, and DFT finished it. No distortion of lower symmetry was looked for, except any that an order of spins or orbitals brings, so the crystal may be unstable against one.", "The values with spin–orbit coupling rest on a further run, with no atom moved. All the others leave it out. In our tests on six compounds, our DFT code and VASP differed by 0.01 eV per atom on average in the coupling's effect on the formation energy.", "The hull is built from a list of measured and predicted phases of these elements, in the same method. Most of those were relaxed by a learned potential and then loosely by DFT, which in a few left the potential's cell as it was.", "A label such as Tl1 counts that element's sites, in the structure's order.", "The formation energy is relative to hcp Tl, double hcp La, hcp Dy (taken without spin, though weak 5d moments would lower that metal by about 20 meV per atom in r²SCAN with 4f frozen) and trigonal Se.", "Our list of phases has no other structure of this formula, so none was compared.", "Dy is calculated as trivalent, with its 4f electrons held in the core, so their moment and levels are left out. Its PAW file is pslibrary's, regenerated with an added f projector that was set by agreement with VASP.", "Holding 4f in the core leaves false steps in formation energy from one lanthanide to the next. The energy above the hull mostly cancels these steps. A frozen 4f shell overstates the lanthanides' contraction. In our r²SCAN tests against measured cells, insulators' volumes were typically 2% too large with Pr or Nd and 1 to 2% too small with Dy to Tm, against 0.5% too large with Y, La or Lu.", "The gap in r²SCAN+rVV10 is typically 20 to 30% too narrow, by our tests.", "Its values with spin–orbit coupling are our DFT code's without it, plus the changes that VASP finds in r²SCAN, since our DFT code can't add it with our PAW files that hold 4f electrons in the core."], "values": {"formation_energy_eV_per_atom": -1.628, "energy_above_hull_meV_per_atom": 5, "band_gap_eV": 1.64, "gap_is_direct": false, "least_direct_gap_eV": 1.99, "density_g_per_cm3": 6.91, "volume_Å3_per_atom": 30.57, "magnetic_order_without_4f_moments": "none", "formation_energy_with_spin_orbit_eV_per_atom": -1.595, "band_gap_with_spin_orbit_eV": 1.6, "least_direct_gap_with_spin_orbit_eV": 1.89, "dimensions_of_bonding": 3, "is_polar": false, "nearest_neighbours_Å": {"Dy–Se": 2.88, "La–Se": 3.0, "Tl–Se": 3.29}, "neighbours": {"Tl1": "6 Se (4 at 3.29 and 2 at 3.38 Å) [TlSe₆ octahedron, angles 78 to 102°]", "Tl2": "6 Se (4 at 3.29 and 2 at 3.38 Å) [TlSe₆ octahedron, angles 78 to 100°]", "La": "6 Se (4 at 3.00 and 2 at 3.01 Å) [LaSe₆ octahedron, angles 84 to 94°]", "Dy": "6 Se (4 at 2.88 and 2 at 2.89 Å) [DySe₆ octahedron]", "Se1": "1 Dy at 2.89 Å, 2 La at 3.01 Å and 3 Tl (2 at 3.29 and 1 at 3.38 Å)", "Se2": "1 Dy at 2.88 Å, 2 La at 3.00 Å and 3 Tl (2 at 3.29 and 1 at 3.38 Å)"}, "lowest_mixture_of_other_formulas": [{"formula": "TlLaSe2", "space_group": "R-3m", "share_of_atoms": 0.667, "formation_energy_eV_per_atom": -1.645, "structure_is_by_analogy": true}, {"formula": "TlDySe2", "space_group": "R-3m", "share_of_atoms": 0.333, "formation_energy_eV_per_atom": -1.608, "structure_is_from": "the Materials Project"}], "energy_above_that_mixture_meV_per_atom": 5}, "structure": {"cell": {"a": 7.453, "b": 12.897, "c": 8.026, "beta": 107.99}, "sites": [["Tl", "2a", 0, 0, 0], ["Tl", "4g", 0, 0.3315, 0], ["La", "4h", 0, 0.1665, 0.5], ["Dy", "2d", 0, 0.5, 0.5], ["Se", "4i", 0.2511, 0, 0.7142], ["Se", "8j", 0.2304, 0.3399, 0.7105]], "relaxed_in": "r²SCAN+rVV10", "before_relaxation": {"source": "a calculated one from the Alexandria database", "space_group": "C2/m", "cell": {"a": 7.531, "b": 13.035, "c": 8.117, "beta": 108}, "sites": [["Tl", "2a", 0, 0, 0], ["Tl", "4g", 0, 0.3323, 0], ["La", "4h", 0, 0.1666, 0.5], ["Dy", "2d", 0, 0.5, 0.5], ["Se", "4i", 0.2488, 0, 0.7108], ["Se", "8j", 0.2302, 0.3393, 0.708]]}}, "notes_on_the_results": {"notes": ["Through its 6 Se, each Tl shares edges with 6 Tl, 4 La and 2 Dy, and corners with 4 La and 2 Dy. Through its 6 Se, La shares edges with 6 Tl, 3 La and 3 Dy, and corners with 6 Tl. Through its 6 Se, Dy shares edges with 6 Tl and 6 La, and corners with 6 Tl.", "No moments survive from a start with parallel spins.", "The band gap is indirect, from the zone-boundary point k = (0, 0, 0.5) to a point near k = (0.65, 0, −0.55). The least direct gap lies at the zone-boundary point k = (0, 0, 0.5). Here k is in the reciprocal axes of the conventional cell.", "In VASP's r²SCAN, the gap with spin–orbit coupling is 1.65 eV, against 1.69 eV without it."], "on_the_method": {"known_error": "On compounds with a large volume per atom in our tests, it missed measured formation enthalpies by 0.06 eV per atom and volumes by 1.7% on average. Its competing phases and elements may have used any of our builds. Put on one zero, their energies agreed within 0.13 meV per atom in nine of ten, but about one magnetic run in fifty ended in another state."}}, "run_times": {"relaxation_and_ground_state": ["The learned potential PET-OMat, first guess at the structure, which DFT may not use (12 atoms): 9 s on 4 vCPUs (Intel Xeon).", "Our DFT code, r²SCAN+rVV10 single point (12 atoms, 3×3×3 k-mesh, spin-polarised): 61 s on 4 vCPUs (Intel Xeon).", "Our DFT code, r²SCAN+rVV10 relaxation, 2 runs (12 atoms): 7 s (3×3×3 k-mesh, 6 steps) and 22 s (5×5×5 k-mesh, 2 steps) on 16 vCPUs.", "Our DFT code, r²SCAN+rVV10 single point with band energies, 2 runs (12 atoms, 3×3×3 k-mesh): 6 s (bands at 26 k-points) and 15 s (bands at 77 k-points) on 16 vCPUs."]}}